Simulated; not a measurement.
{"title": "HF replacing NH₂ on (*N)₃Si(NH₂), on β-Si₃N₄(10-10) with 4.5 NH₂ and 4.5 NH per nm²", "sort": "exchange of an end group", "process": "chemical etching, by neutral molecules or atoms in a vacuum, with no ions, light or solvent", "equation": "(*N)₃Si(NH₂) + HF(g) → (*N)₃SiF + NH₃(g)", "notation": "A star marks an atom that is bound to the rest of the solid, a dot a dangling bond, and (g) one molecule or atom in the gas.", "surface": "β-Si₃N₄(10-10) with 4.5 NH₂ and 4.5 NH per nm².", "molecules": ["HF, hydrogen fluoride"], "series": [{"series": "A molecule breaks one of a surface atom's bonds (the proton's relay: none; the surface: β-Si₃N₄(10-10) with 4.5 NH₂ and 4.5 NH per nm²; the site: 1; the bond: to NH₂; the atom's end groups: (NH₂); the atom's bonds to the solid: 3)", "what_changes": "the etchant", "here": "HF"}, {"series": "A molecule breaks one of a surface atom's bonds (the etchant: HF; the surface: β-Si₃N₄(10-10) with 4.5 NH₂ and 4.5 NH per nm²; the site: 1; the bond: to NH₂; the atom's end groups: (NH₂); the atom's bonds to the solid: 3)", "what_changes": "the proton's relay", "here": "none"}, {"series": "A molecule breaks one of a surface atom's bonds (the etchant: HF; the proton's relay: none; the atom's end groups: (NH₂); the atom's bonds to the solid: 3; the kind of bond: an end group's)", "what_changes": "the surface and its site", "here": "β-Si₃N₄(10-10) with 4.5 NH₂ and 4.5 NH per nm²; site 1; (*N)₃Si(NH₂); bond to NH₂"}], "method": {"slab": "The slab was cut from the bulk crystal, with six planes of Si. Its lowest layers are held at the bulk's places, and their cut bonds are capped with H. Its top was annealed with the learned potential PET-MAD-S 1.6, and r²SCAN+rVV10 then chose among several forms. For this record DFT relaxed all but the 48 held atoms of the slab's 120 (Si₃₆N₅₄H₃₀), in a periodic cell of 11.56 by 11.56 Å at 98° (1.32 nm²) that is 25 Å high. The cell's sides and the held atoms' places were set beforehand, with our DFT code, another plane-wave PAW code.", "dft": "Plane-wave PAW DFT in VASP 6.6.1, with a cutoff of 500 eV, the Γ point alone, Gaussian smearing of 0.01 eV and a dipole correction. Each gas is one molecule in a box, at the same cutoff. The PAW datasets are VASP's F_GW_new, H_GW, N_GW_new and Si, whose projectors are applied in real space on slabs. Structures were converged on r²SCAN+rVV10's own forces, to 0.03 eV/Å unless a doubt says otherwise, by our optimiser, in which a learned potential only chooses the next point. Each energy is then a single point from a fresh start, with its total moment held at a whole number. Where a closed shell on a slab had orbitals that polarise easily, or a narrow gap, a start with opposed moments was tried too, and a triplet if that won, if the gap was narrow or, in r²SCAN+rVV10, if one atom had filled and empty levels close together. A molecule with a small gap was tried at other total moments. Other methods began from r²SCAN+rVV10's moments, and on a slab kept an open shell's total. The lowest state is given, and that search can miss a lower one. The values in HSE06-D3(BJ), rev-vdW-DF2 and RPBE are such single points on r²SCAN+rVV10's structures, and not those methods' own minima or saddles. RPBE has no dispersion term, so can put a state that dispersion binds, as it does a large adsorbed molecule, far too high. Short launches in RPBE start each run, seed its spins, and print the charges of r²SCAN+rVV10's orbitals, which they then hold still. Their energies and forces, of which VASP can warn, aren't used. HSE06's exact exchange is on VASP's coarser grid (PRECFOCK = Fast), which by an estimate puts about 1% of such cases off by 0.02 to 0.05 eV, or over 10% of a small value.", "search": "Paths were searched with the potential PET-MAD (PET-MAD-S 1.6, learned from r²SCAN without spin), with D3(BJ) added. From 1 choice of reacting atoms it relaxed 155 poses with the bonds half made, tried to climb from 5 of them to saddles, and drove the bonds from 16 other starts, and found 15 paths, repeats included. One of the lowest paths was then tried in DFT. Each saddle has a negative curvature in DFT, and was followed down on both sides. A lower path, or another reaction altogether, may exist. Any barrier between the gas and the path's start wasn't searched for in DFT. Beside those counts, a second search from 24 new starts, with another learned potential, offered DFT no further path. The lowest product was also sought by a second search, from new starts. Adsorbed forms were then sought again, by 113 relaxations on PET-MAD, this time also keeping those in which a proton passes to a base. Some began on the nearby NH₂ groups, which was only tried for hydrogen halides. DFT relaxed none of the new forms.", "clusters": "A value “on a cluster” is the slab's in HSE06-D3(BJ), plus the named method's less HSE06-D3(BJ)'s on H14FN7Si3, which is cut from each structure around the reacting atoms, with H on its 9 cut bonds. A gas is its own cluster. Those runs are PySCF's, all-electron and scalar-relativistic (X2C), with density fitting and no counterpoise correction. The functionals are in x2c-TZVPPall with added diffuse functions, and the VV10 and rVV10 terms are evaluated on densities that were converged without them. CCSD(T) is on restricted Hartree–Fock orbitals in x2c-TZVPPall, with a frozen core, and without the empty natural orbitals that MP2 and HSE06 hardly fill. MP2 adds those orbitals and the step to x2c-QZVPPall with diffuse functions, without extrapolating. Whatever the cluster leaves out, such as most of a molecule's binding by dispersion, stays the hybrid's. As a test of the cut, the change from r²SCAN+rVV10 to HSE06-D3(BJ) in the reaction energy differs by 0.03 eV between cluster and slab, or 3% of that value. In six steps of deposition, ωB97M-V's values on a cluster lay a mean 0.07 eV (6%) from its values on the whole slab in our DFT code, mostly binding more, and 0.19 eV (25%) for one adsorption.", "zero_point_terms": "They are harmonic, from the vibrations of 9 atoms at and around the reacting bonds, with all the others held. DFT's are from central differences of 0.03 Å, which soften the turning of an X–H, so that a free H₂'s or HF's reads up to about 200i cm⁻¹. "}, "known_errors": ["Where 17 saddles from the same search were set against experiments, mostly for small molecules on silicon and metals, r²SCAN+rVV10's energy from the gas was off by 0.38 eV on average (70% of their mean size), and too low in 16. Against seven measured activation energies of eliminations from silanes, halodisilanes and germanes in the gas, r²SCAN+rVV10 with zero-point terms was off by 0.18 eV on average (8%), and missed our mark on the changes between like reactions (0.28 eV off, or about 100% of their mean size). On those molecules ωB97M-V (7%) and CCSD(T) (5%) met our marks. The highest step of one atom's removal didn't predict the measured activation energies of eight whole etches of Si and SiO₂, and missed our mark. Three of those, all by halogens or their atoms, had a stage for which no path to a stable product was found, and the other five were off by 0.8 eV on average (about 80%). These checks, and any counts of repeated searches, are from calculations in our DFT code, another code. The quickest 26 of 28 steps that were searched afresh in both codes had the same sort of outcome, though in one a search found only a part of the path. Their r²SCAN+rVV10 barriers and other energies differed by a mean 0.018 eV (under 2%), and by at most 0.05 eV but for two reaction energies (0.13 and 0.28 eV), whose searches probably found different products. The other 2 weren't compared.", "In a random 44 steps with a whole barrier, a harder search from another seed moved that by a mean 0.04 eV (3%), and lowered no highest saddle by over 0.05 eV, but in two it found only a barrier 0.3 or 0.5 eV (5 or 48%) higher. Of eight with a partial or stray path, it lowered one by 1.05 eV (75% of those barriers' mean). Of 11 with no barrier, it gave a saddle in one. ", "Energies are electronic ones, extrapolated to no smearing, with no zero-point, thermal or entropy terms and no spin–orbit coupling. They hold for this slab and coverage, and the slab's size wasn't varied for this case.", "A lower adsorbed form may still lie nearby. "], "doubts": ["Some of these results are doubtful; see the notes after them."], "reacting_bonds": {"mechanism_searched": "The reacting Si atom gains F, and the N atom from which it parts gains H.", "site_and_mechanism": "directly", "bonds_to_form": ["Si79–F121", "N103–H122"], "bonds_to_break": ["F121–H122", "Si79–N103"]}, "outcome": "One saddle was found on the path.", "values": [{"quantity": "barrier, for a later part of the step", "definition": "The energy of the saddle less that of the adsorbed complex. The path itself starts 0.80 eV above the latter, and no barrier between those two was calculated.", "eV": {"r²SCAN+rVV10": 1.08, "CCSD(T) on a cluster": 1.08, "HSE06-D3(BJ)": 1.18, "rev-vdW-DF2": 1.07, "RPBE": 1.32, "ωB97M-V on a cluster": 1.02}, "agreement": "The slab's 3 methods with dispersion span 0.11 eV, or 10% of r²SCAN+rVV10's value.", "zero_point_term_to_add_eV": {"r²SCAN+rVV10": 0.09}}, {"quantity": "saddle's energy from the gas, for a later part of the step", "definition": "The energy of the saddle less that of the reactants apart. It's negative where the saddle lies below the gas's level.", "eV": {"r²SCAN+rVV10": 0.2, "CCSD(T) on a cluster": 0.39, "HSE06-D3(BJ)": 0.38, "rev-vdW-DF2": 0.22, "RPBE": 0.8, "ωB97M-V on a cluster": 0.26}, "agreement": "The slab's 3 methods with dispersion agree on the sign, and span 0.18 eV, or 90% of r²SCAN+rVV10's value. RPBE, without dispersion, has the same sign as r²SCAN+rVV10.", "zero_point_term_to_add_eV": {"r²SCAN+rVV10": 0.15}}, {"quantity": "reverse barrier, for a part of the step", "definition": "The energy of the saddle less that of the path's end.", "eV": {"r²SCAN+rVV10": 1.64, "CCSD(T) on a cluster": 1.75, "HSE06-D3(BJ)": 1.71, "rev-vdW-DF2": 1.54, "RPBE": 1.89, "ωB97M-V on a cluster": 1.64}, "agreement": "The slab's 3 methods with dispersion span 0.17 eV, or 10% of r²SCAN+rVV10's value.", "zero_point_term_to_add_eV": {"r²SCAN+rVV10": 0.05}}, {"quantity": "adsorption energy", "definition": "The energy of the adsorbed complex less that of the reactants apart. It's negative where the gas binds, before it reacts. Only places near the reacting sites were searched.", "eV": {"r²SCAN+rVV10": -0.88, "CCSD(T) on a cluster": -0.69, "HSE06-D3(BJ)": -0.81, "rev-vdW-DF2": -0.85, "RPBE": -0.53, "ωB97M-V on a cluster": -0.76}, "agreement": "The slab's 3 methods with dispersion agree on the sign, and span 0.07 eV, or 8% of r²SCAN+rVV10's value. RPBE, without dispersion, has the same sign as r²SCAN+rVV10.", "zero_point_term_to_add_eV": {"r²SCAN+rVV10": 0.06}}, {"quantity": "reaction energy", "definition": "The energy of the products apart less that of the reactants apart. It's negative where the step releases energy. The surface after was relaxed from this path's end, and may not be in its lowest form.", "eV": {"r²SCAN+rVV10": -1.03, "CCSD(T) on a cluster": -0.95, "HSE06-D3(BJ)": -0.9, "rev-vdW-DF2": -0.92, "RPBE": -1.06, "ωB97M-V on a cluster": -0.97}, "agreement": "The slab's 3 methods with dispersion agree on the sign, and span 0.13 eV, or 13% of r²SCAN+rVV10's value. RPBE, without dispersion, has the same sign as r²SCAN+rVV10.", "zero_point_term_to_add_eV": {"r²SCAN+rVV10": 0.03}}, {"quantity": "reaction energy to the lowest product found", "definition": "The same equation's energy, to the lowest product of a separate search over sites and conformers, which a learned potential proposed and DFT relaxed. No path to that product was calculated. This case's series take this value. Its route or site: directly. In it Si79 is bonded to F121, N69, N67 and N65; F121 is bonded to Si79.", "eV": {"r²SCAN+rVV10": -1.14, "HSE06-D3(BJ)": -1.01, "rev-vdW-DF2": -1.03, "RPBE": -1.19}, "agreement": "The slab's 3 methods with dispersion agree on the sign, and span 0.13 eV, or 11% of r²SCAN+rVV10's value. RPBE, without dispersion, has the same sign as r²SCAN+rVV10."}, {"quantity": "reaction energy before anything leaves", "definition": "The energy of the path's end less that of the reactants apart.", "eV": {"r²SCAN+rVV10": -1.44, "CCSD(T) on a cluster": -1.36, "HSE06-D3(BJ)": -1.33, "rev-vdW-DF2": -1.32, "RPBE": -1.09, "ωB97M-V on a cluster": -1.38}, "agreement": "The slab's 3 methods with dispersion agree on the sign, and span 0.12 eV, or 8% of r²SCAN+rVV10's value. RPBE, without dispersion, has the same sign as r²SCAN+rVV10.", "zero_point_term_to_add_eV": {"r²SCAN+rVV10": 0.1}}, {"quantity": "desorption energy of what leaves", "definition": "The energy of the products apart less that of the path's end. It includes the surface's relaxation afterwards, and no barrier to it was searched for.", "eV": {"r²SCAN+rVV10": 0.41, "CCSD(T) on a cluster": 0.41, "HSE06-D3(BJ)": 0.43, "rev-vdW-DF2": 0.4, "RPBE": 0.03, "ωB97M-V on a cluster": 0.42}, "agreement": "The slab's 3 methods with dispersion agree on the sign, and span 0.03 eV, or 7% of r²SCAN+rVV10's value.", "zero_point_term_to_add_eV": {"r²SCAN+rVV10": -0.07}}], "notes": ["No rate is given, since the barrier or the vibrations that were calculated don't support one."], "states": {"about": "All of these are r²SCAN+rVV10's, unless a key names another method. An atom's number is its place in the cell, and a bonded neighbour is any atom within about 1.3 times the sum of the covalent radii, which at a saddle can be a mere contact. Energies count from the surface before the step, with any arriving gas far away. An imaginary wavenumber is from DFT's curvature along a direction that the optimiser's model gave, so its size is roughly a lower limit. Stiff vibrations are the harmonic ones above 1300 cm⁻¹, of the atoms around the reacting bonds alone. A slab's gap and edges are those of the whole thin slab at its k-points, surface states and underside included, so they aren't the material's own. Where a molecule has no bound empty level, its LUMO is a state of its box. The dipole is the whole cell's, and is positive where its positive end is on top. Bader's charges are from VASP's smooth valence density, in basins that critic2 found, and in tests lay up to 0.23 e from those of our DFT code (about 6% of Si's, and 10% of H's). ", "in_order": [{"state": "the surface before the step", "is": "a minimum", "lengths_Å": {"Si79–N103": 1.73}, "stiff_vibrations_per_cm": [1589, 3428, 3531], "bonded_neighbours_Å": {"Si79": "N103 1.73, N67 1.73, N65 1.73, N69 1.74", "N103": "H115 1.01, H113 1.02, Si79 1.73"}, "bader_charges_e": {"Si79": 3.09, "N103": -1.66}, "gap_eV": {"r²SCAN+rVV10": 4.13, "HSE06-D3(BJ)": 4.67}, "band_edges_from_the_vacuum_eV": {"r²SCAN+rVV10": {"highest_filled": -4.84, "lowest_empty": -0.72}, "HSE06-D3(BJ)": {"highest_filled": -5.52, "lowest_empty": -0.85}}, "dipole_e_Å": 0.64}, {"state": "the arriving gas", "is": "a molecule of HF", "lengths_Å": {"F121–H122": 0.92}, "stiff_vibrations_per_cm": [4055], "bonded_neighbours_Å": {"F121": "H122 0.92", "H122": "F121 0.92"}, "bader_charges_e": {"F121": -0.77, "H122": 0.77}, "homo_lumo_gap_eV": {"r²SCAN+rVV10": 9.72, "HSE06-D3(BJ)": 10.73}}, {"state": "the adsorbed complex", "is": "a minimum off the path, the lowest that was found with the gas whole, which may lie at another site", "energy_eV": -0.88, "lengths_Å": {"F121–H122": 1.05, "H122–N103": 1.42, "F121–H114": 1.99}, "stiff_vibrations_per_cm": [1347, 1573, 1863, 3156, 3527], "bonded_neighbours_Å": {"N103": "H115 1.01, H113 1.03, Si79 1.77", "H114": "N104 1.02", "F121": "H122 1.05", "H122": "F121 1.05"}, "bader_charges_e": {"N103": -1.65, "H114": 0.5, "F121": -0.82, "H122": 0.69, "sum over the atoms from the gas": -0.13}, "gap_eV": {"r²SCAN+rVV10": 4.08, "HSE06-D3(BJ)": 4.67}, "dipole_e_Å": 0.57}, {"state": "the path's start", "is": "a minimum", "energy_eV": -0.09, "lengths_Å": {"Si79–F121": 3.92, "N103–H122": 1.02, "F121–H122": 2.99, "Si79–N103": 1.86}, "other_bonds_since_the_reactants": "Si80–F121 formed"}, {"state": "the saddle", "is": "a saddle", "energy_eV": 0.2, "lengths_Å": {"Si79–F121": 2.22, "N103–H122": 1.01, "F121–H122": 1.92, "Si79–N103": 1.88}, "angles_deg": {"H122–F121–Si79": 71, "N103–Si79–F121": 71, "F121–H122–N103": 105, "Si79–N103–H122": 110}, "stiff_vibrations_per_cm": [1325, 1565, 1646, 2776, 3452, 3534], "bonded_neighbours_Å": {"Si79": "N67 1.70, N65 1.71, N69 1.75, N103 1.88, F121 2.22", "N103": "H122 1.01, H115 1.02, H113 1.06, Si79 1.88", "F121": "Si80 1.92, Si79 2.22", "H122": "N103 1.01"}, "bader_charges_e": {"Si79": 3.09, "N103": -1.51, "F121": -0.88, "H122": 0.49}, "gap_eV": {"r²SCAN+rVV10": 3.83, "HSE06-D3(BJ)": 4.39}, "dipole_e_Å": 0.93, "other_bonds_since_the_reactants": "Si80–F121 formed"}, {"state": "the path's end", "is": "a minimum", "energy_eV": -1.44, "lengths_Å": {"Si79–F121": 1.62, "N103–H122": 1.02, "F121–H122": 3.84, "Si79–N103": 4.73}, "stiff_vibrations_per_cm": [1637, 1671, 3392, 3490, 3557], "bonded_neighbours_Å": {"Si79": "F121 1.62, N69 1.70, N67 1.71, N65 1.71", "N103": "H113 1.01, H122 1.02, H115 1.02", "F121": "Si79 1.62", "H122": "N103 1.02"}, "bader_charges_e": {"Si79": 3.14, "N103": -1.32, "F121": -0.87, "H122": 0.44}, "gap_eV": {"r²SCAN+rVV10": 4.21, "HSE06-D3(BJ)": 4.76}, "dipole_e_Å": 0.58}, {"state": "the surface after the step", "is": "a minimum", "lengths_Å": {"Si79–F121": 1.62}, "bonded_neighbours_Å": {"Si79": "F121 1.62, N69 1.70, N65 1.71, N67 1.71", "F121": "Si79 1.62"}, "bader_charges_e": {"Si79": 3.14, "F121": -0.87}, "gap_eV": {"r²SCAN+rVV10": 4.24, "HSE06-D3(BJ)": 4.8}, "band_edges_from_the_vacuum_eV": {"r²SCAN+rVV10": {"highest_filled": -4.98, "lowest_empty": -0.74}, "HSE06-D3(BJ)": {"highest_filled": -5.66, "lowest_empty": -0.86}}, "dipole_e_Å": 0.52}, {"state": "the leaving gas", "is": "a molecule of NH₃", "lengths_Å": {"N103–H122": 1.01}, "stiff_vibrations_per_cm": [1665, 1666, 3453, 3575, 3576], "bonded_neighbours_Å": {"N103": "H115 1.01, H113 1.01, H122 1.01", "H122": "N103 1.01"}, "bader_charges_e": {"N103": -1.25, "H122": 0.42}, "homo_lumo_gap_eV": {"r²SCAN+rVV10": 6.21, "HSE06-D3(BJ)": 6.75}}]}, "structures": {"about": "Positions in Å of the reacting groups and the atoms that hold them, with the vacuum along +z. The minima and saddles are r²SCAN+rVV10's. The slab is periodic in its plane, so two bonded atoms may be printed a cell apart.", "the path's start": "N65 0.21 7.99 12.13; N67 2.91 8.79 12.26; N69 0.77 10.74 12.33; Si79 1.32 9.16 12.65; Si80 3.57 7.31 13.10; N103 1.28 8.92 14.49; H113 0.63 9.62 14.89; H115 2.32 8.90 14.81; F121 3.24 6.20 14.35; H122 0.89 8.00 14.72", "the saddle": "N65 0.23 8.04 12.16; N67 2.95 8.85 12.36; N69 0.74 10.73 12.31; Si79 1.35 9.17 12.80; Si80 3.43 7.30 13.05; N103 1.44 9.66 14.61; H113 0.46 9.95 14.90; H115 2.03 10.49 14.67; F121 1.77 7.36 14.03; H122 1.84 8.91 15.16", "the path's end": "N65 0.25 8.01 12.15; N67 2.94 8.85 12.33; N69 0.76 10.76 12.34; Si79 1.32 9.20 12.74; Si80 3.51 7.30 12.86; N103 3.83 12.48 15.03; H113 3.65 12.13 15.96; H115 4.67 13.07 15.07; F121 1.25 9.09 14.36; H122 4.08 11.69 14.45"}, "notes_on_the_results": {"doubts": ["The path's start lies 0.80 eV above the adsorbed complex. No path up to it was converged, so a higher saddle may lie there.", "At the path's start F121–H122 parted already. No saddle was located for that, and one may lie higher."]}, "run_times": ["search for the step's paths with the learned potential PET-MAD and D3(BJ) (122 atoms): 3,960 s on 16 vCPUs (AMD EPYC).", "starts for a second search with the learned potential PET-MAD and D3(BJ) (122 atoms): 389 s on 8 vCPUs (AMD EPYC).", "searches for saddles and their ends with a learned potential, and not DFT (122 atoms): 368 s on one shared H100.", "search for the lowest product with the learned potential PET-MAD and D3(BJ) (122 atoms): 312 s on 16 vCPUs (Intel Xeon).", "first guesses at the step's saddles with the learned potential PET-MAD and D3(BJ) (122 atoms): 339 s on 16 vCPUs (Intel Xeon).", "relaxations with a learned potential, and not DFT (118 atoms): 36 s on one shared H100.", "checks of the proposed structures with the learned potential PET-MAD and D3(BJ) (122 atoms): 61 s on 8 vCPUs (Intel Xeon).", "search for adsorbed complexes with the learned potential PET-MAD and D3(BJ) (122 atoms): 782 s on 16 vCPUs (AMD EPYC).", "single points of a molecule or a capped cluster in HSE06-D3(BJ), ωB97M-V, r²SCAN+rVV10, in a triple-zeta basis, in PySCF, 4 runs (2 to 23 atoms): 10 to 251 s each on 8 vCPUs (AMD EPYC).", "CCSD(T) of a molecule or a capped cluster in a triple-zeta basis, with MP2 in a quadruple-zeta one, in PySCF, 5 runs (21 to 25 atoms): 1,177 to 2,332 s each on 16 vCPUs (AMD EPYC, Intel Xeon).", "CCSD(T) of a molecule or a capped cluster in a triple-zeta basis, with MP2 in a quadruple-zeta one, in PySCF, 2 runs (2 to 4 atoms): 8 to 10 s each on 8 vCPUs (AMD EPYC).", "single points of a molecule or a capped cluster in HSE06-D3(BJ), ωB97M-V, r²SCAN+rVV10, in a triple-zeta basis, in PySCF, 3 runs (25 atoms): 156 to 221 s each on 16 vCPUs (AMD EPYC, Intel Xeon)."]}